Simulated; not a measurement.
{"material": "amorphous SiO₂/largely crystalline HfO₂ with an oxide layer of 75% Li and 25% Pr", "family": "dipole layers between amorphous silica and largely crystalline hafnia", "design": {"dopant": "Pr", "codopant": "Li", "share": 75}, "added_cations_1e14_per_cm2": {"Li": 5.44, "Pr": 1.81}, "method": "Learned potentials made this structure. NEP89 quenched the two films, and PET-MAD relaxed them, and then, with every mass set to 25 u, melted the middle of the stack at 5000 K, held it at 3200 K for 4.5 ps, cooled it to 1400 K in 9 ps and then to 100 K, and relaxed it. r²SCAN in our DFT code at 500 eV (PAW, Γ point, dipole correction) then relaxed it for up to 12 steps, towards 0.12 eV/Å. Atoms tagged 0 stayed where the potentials put them, and those tagged 2 moved as one body. The undoped stacks' and crystalline oxides' values were calculated beforehand in our DFT code, with the same PAW files. A threshold shift is the vacuum step of a blank, which is the same stack with a layer of HfO₂, less this stack's. The learned potential is poor for open 4f shells, so it melted La in place of Pr, and only the DFT relaxation tells the two apart. There Pr is trivalent, with its 4f electrons held in the core, so their levels are left out of the gap.", "check_against_measurements": "This method missed its check: for six elements, differences between mean shifts were 0.32 V off, where 0.25 was allowed and predicting no change gives 0.44. That supports a large change's direction, and not its size. The other quantities are unchecked. No measured shift was compared for Li. No measured shift was compared for Pr.", "limits": "There is no silicon channel, gate metal or fixed charge, and the layer was put at the interface by hand. The potentials have no explicit long-range electrostatics. PET-MAD's energies favour large dipoles more than r²SCAN's do, so it probably exaggerates differences between layers. The slab's free faces can set its gap. The melt's height is fixed by an assumed volume for each oxide, which the added thickness mostly repeats.", "note": "This is one small glass. Its step scatters from glass to glass by 0.6 to 1.2 V, depending on the layer, so only the mean of many is a prediction. A state's shares are as our DFT code divides it among the atoms, and another division would give other shares.", "caution": "Some of these results are doubtful; see the notes after them.", "zero_of_the_shifts": "The blank only adds HfO₂ to HfO₂, which should shift nothing, yet its vacuum step lies 0.26 ± 0.05 V from that of the stack with no layer, for an unknown cause. So the zero of these shifts is unsure by about that much, and those from the blank were mostly more negative than the measured ones.", "threshold_shift_of_all_cells_V": {"mean": -0.906, "standard_error": 0.068, "cells": 128, "mean_from_the_stack_with_no_layer": -0.641}, "r2SCAN": {"vacuum_step_hafnia_less_silica_eV": -0.54, "slab_gap_eV": 3.934, "highest_filled_state_shares": {"O": 0.93, "Si": 0.01, "Hf": 0.04, "Li": 0.0, "Pr": 0.03}, "lowest_empty_state_shares": {"O": 0.42, "Si": 0.01, "Hf": 0.54, "Li": 0.0, "Pr": 0.02}, "threshold_shift_V": -1.404, "largest_force_left_eV_per_angstrom": 0.041, "dopants": {"Li": {"effective_coordination_number": 2.95, "oxygen_bond_angstrom": 1.969, "share_of_its_oxygens_on_Si": 1.0, "share_of_its_oxygens_on_Hf": 0.25}, "Pr": {"effective_coordination_number": 6.09, "oxygen_bond_angstrom": 2.454, "share_of_its_oxygens_on_Si": 0.75, "share_of_its_oxygens_on_Hf": 0.33}}, "Si_O_Si_bridges": 41, "oxygens_on_one_Si": 14, "O_O_bonds": 0}, "structure_from_the_learned_potentials": {"cell_angstrom": [10.5, 10.5, 28.0], "elements": "O O O O O Si Si O Si Si Si Si O O O O O O Si O O O Si O Si Si O Si Si O O O O O O Si O O O O Si O O O O Si Si Si O O O Si Si Si O O O O O O O Si O O O Si O O Si Si O O Hf Hf O Hf Hf O Hf O O O O O Hf O O O O Hf O O Hf Hf Hf Hf Hf O Hf O O Hf Hf O O O O O O O O Hf O O Hf O Hf O O O O O Hf O O Hf O O O O O Hf O O O O Hf O Hf O O O Hf O Li Pr O Li O Li O Li Li Li O O Pr O", "tags": "11100010101011010011110001001100010111001110101101010011110111000111000021212112221112111112212111112221211122222222222121111112212221112112122211111111111111", "positions_angstrom": [[7.221, 0.725, 9.956], [1.211, 7.768, 9.984], [10.142, 9.038, 13.002], [3.056, 2.138, 5.412], [9.836, 2.84, 7.705], [6.588, 8.017, 8.662], [8.817, 9.445, 12.209], [6.633, 6.939, 7.458], [2.739, 8.203, 9.459], [5.746, 5.693, 6.97], [7.549, 6.581, 15.247], [9.728, 3.36, 6.151], [9.322, 9.962, 10.692], [3.486, 1.586, 13.401], [7.892, 8.933, 8.507], [5.637, 1.978, 12.075], [4.562, 0.267, 6.58], [6.863, 2.815, 7.645], [6.773, 7.121, 11.658], [2.935, 2.264, 10.989], [8.184, 2.496, 13.995], [6.406, 7.224, 10.057], [1.737, 2.535, 6.246], [1.404, 1.349, 7.322], [3.181, 6.99, 6.825], [0.77, 6.112, 10.186], [0.522, 5.616, 8.654], [4.098, 9.515, 7.446], [7.897, 0.976, 14.401], [3.543, 9.295, 13.263], [2.936, 9.624, 8.598], [5.341, 8.984, 8.335], [10.031, 4.957, 6.276], [1.754, 0.206, 11.962], [1.696, 6.51, 6.424], [1.389, 1.719, 11.27], [3.572, 8.327, 10.823], [3.288, 6.617, 12.878], [3.284, 7.019, 8.46], [5.412, 4.876, 8.331], [2.66, 0.156, 13.389], [0.627, 1.643, 9.811], [6.997, 5.677, 12.279], [1.871, 3.975, 7.014], [6.168, 5.72, 15.214], [6.883, 3.196, 6.05], [2.515, 5.214, 12.438], [4.061, 2.509, 12.162], [3.531, 8.483, 6.323], [3.823, 4.109, 12.56], [0.426, 2.668, 5.29], [3.94, 8.005, 12.362], [5.512, 3.273, 8.445], [0.095, 1.511, 8.278], [9.918, 5.662, 10.903], [8.02, 8.12, 11.789], [2.115, 5.467, 10.854], [0.503, 2.47, 12.352], [6.562, 4.777, 5.921], [7.854, 0.001, 13.001], [8.018, 3.054, 10.956], [8.43, 10.27, 9.334], [9.449, 0.382, 8.18], [4.343, 6.039, 6.245], [8.344, 2.953, 5.443], [6.746, 2.098, 10.807], [5.569, 2.81, 9.926], [5.55, 7.895, 12.487], [0.892, 5.282, 7.116], [4.426, 1.811, 6.203], [4.299, 2.592, 7.626], [5.72, 2.302, 5.355], [7.6, 1.787, 22.28], [0.6, 2.768, 18.541], [2.348, 0.643, 22.699], [0.639, 7.941, 18.565], [4.1, 1.794, 22.279], [5.796, 9.463, 18.978], [9.515, 0.07, 17.264], [2.345, 5.897, 22.707], [0.597, 3.047, 20.701], [9.348, 8.336, 22.649], [5.88, 4.16, 19.104], [9.175, 0.437, 15.282], [4.143, 2.699, 18.539], [5.852, 0.643, 22.703], [2.374, 6.925, 18.857], [9.323, 6.911, 18.733], [2.367, 9.456, 18.977], [7.608, 2.991, 18.648], [9.402, 9.428, 19.039], [0.595, 5.572, 20.892], [4.095, 7.047, 22.277], [2.368, 0.15, 17.302], [9.348, 9.704, 21.17], [5.782, 5.44, 17.298], [7.598, 8.159, 18.584], [7.608, 4.247, 17.13], [9.407, 5.443, 17.271], [0.613, 9.311, 17.016], [9.345, 5.895, 22.71], [0.597, 1.79, 22.28], [5.849, 9.708, 21.174], [6.075, 1.679, 18.311], [5.847, 5.899, 22.706], [0.324, 3.955, 16.932], [0.664, 6.516, 17.014], [2.363, 1.615, 18.8], [7.6, 0.322, 20.882], [5.847, 3.085, 22.654], [9.348, 3.082, 22.662], [2.347, 9.71, 21.171], [2.344, 8.338, 22.643], [0.597, 8.298, 20.69], [7.598, 7.044, 22.279], [0.597, 0.325, 20.884], [9.347, 4.454, 21.187], [7.607, 3.044, 20.701], [5.844, 8.339, 22.649], [4.097, 9.34, 16.958], [4.098, 8.299, 20.691], [6.509, 0.553, 15.192], [2.432, 5.393, 17.229], [2.271, 4.137, 18.909], [7.626, 9.67, 17.198], [5.719, 0.106, 17.065], [4.071, 6.605, 17.016], [7.602, 8.294, 20.693], [4.096, 5.571, 20.894], [4.278, 4.094, 17.193], [4.101, 0.325, 20.887], [5.848, 4.459, 21.184], [2.349, 3.084, 22.654], [0.724, 1.379, 16.958], [9.4, 4.199, 19.055], [2.491, 4.544, 15.473], [0.596, 7.046, 22.276], [7.68, 7.947, 14.475], [4.1, 8.012, 18.548], [9.346, 0.638, 22.7], [7.646, 6.835, 16.904], [7.599, 5.571, 20.893], [2.345, 4.457, 21.183], [4.099, 3.047, 20.697], [5.458, 5.265, 13.521], [9.06, 4.257, 12.78], [1.186, 4.854, 13.224], [6.47, 9.213, 13.93], [4.003, 1.347, 16.924], [9.034, 4.247, 9.715], [9.179, 1.686, 18.433], [9.52, 7.551, 14.064], [0.657, 9.211, 11.35], [0.143, 10.043, 14.508], [1.863, 0.23, 14.772], [8.957, 5.72, 15.04], [1.293, 2.947, 14.85], [5.901, 6.92, 18.739]]}, "structure_after_r2SCAN": {"cell_angstrom": [10.5, 10.5, 28.0], "elements": "O O O O O Si Si O Si Si Si Si O O O O O O Si O O O Si O Si Si O Si Si O O O O O O Si O O O O Si O O O O Si Si Si O O O Si Si Si O O O O O O O Si O O O Si O O Si Si O O Hf Hf O Hf Hf O Hf O O O O O Hf O O O O Hf O O Hf Hf Hf Hf Hf O Hf O O Hf Hf O O O O O O O O Hf O O Hf O Hf O O O O O Hf O O Hf O O O O O Hf O O O O Hf O Hf O O O Hf O Li Pr O Li O Li O Li Li Li O O Pr O", "tags": "11100010101011010011110001001100010111001110101101010011110111000111000021212112221112111112212111112221211122222222222121111112212221112112122211111111111111", "positions_angstrom": [[7.28, 0.697, 9.97], [1.271, 7.767, 9.989], [10.32, 8.879, 12.838], [3.056, 2.138, 5.412], [9.836, 2.84, 7.705], [6.588, 8.017, 8.662], [8.968, 9.323, 12.108], [6.633, 6.939, 7.458], [2.788, 8.202, 9.461], [5.746, 5.693, 6.97], [7.821, 6.472, 15.013], [9.728, 3.36, 6.151], [9.447, 9.911, 10.613], [3.585, 1.584, 13.278], [7.892, 8.933, 8.507], [5.759, 2.005, 12.058], [4.562, 0.267, 6.58], [6.863, 2.815, 7.645], [6.887, 7.026, 11.582], [3.05, 2.248, 10.879], [8.417, 2.403, 13.912], [6.413, 7.161, 10.013], [1.737, 2.535, 6.246], [1.404, 1.349, 7.322], [3.181, 6.99, 6.825], [0.828, 6.118, 10.175], [0.522, 5.616, 8.654], [4.098, 9.515, 7.446], [8.159, 0.872, 14.263], [3.772, 9.288, 13.154], [2.936, 9.624, 8.598], [5.341, 8.984, 8.335], [10.031, 4.957, 6.276], [1.927, 0.148, 11.828], [1.696, 6.51, 6.424], [1.525, 1.671, 11.19], [3.696, 8.277, 10.773], [3.27, 6.628, 12.844], [3.284, 7.019, 8.46], [5.412, 4.876, 8.331], [2.842, 0.111, 13.241], [0.685, 1.62, 9.785], [7.19, 5.577, 12.147], [1.871, 3.975, 7.014], [6.456, 5.6, 14.996], [6.883, 3.196, 6.05], [2.576, 5.188, 12.394], [4.175, 2.523, 12.054], [3.531, 8.483, 6.323], [3.917, 4.119, 12.434], [0.426, 2.668, 5.29], [4.06, 7.933, 12.309], [5.512, 3.273, 8.445], [0.095, 1.511, 8.278], [9.979, 5.712, 10.911], [8.087, 8.087, 11.605], [2.172, 5.44, 10.804], [0.662, 2.38, 12.32], [6.562, 4.777, 5.921], [8.05, -0.082, 12.877], [8.117, 3.059, 10.858], [8.47, 10.244, 9.332], [9.449, 0.382, 8.18], [4.343, 6.039, 6.245], [8.344, 2.953, 5.443], [6.845, 2.102, 10.774], [5.625, 2.791, 9.916], [5.653, 7.712, 12.461], [0.892, 5.282, 7.116], [4.426, 1.811, 6.203], [4.299, 2.592, 7.626], [5.72, 2.302, 5.355], [7.924, 1.641, 22.028], [0.908, 2.648, 18.306], [2.671, 0.498, 22.447], [0.96, 7.797, 18.308], [4.423, 1.648, 22.027], [6.101, 9.324, 18.741], [9.815, -0.059, 17.064], [2.668, 5.752, 22.455], [0.92, 2.901, 20.448], [9.671, 8.191, 22.396], [6.203, 4.038, 18.854], [9.46, 0.318, 15.09], [4.443, 2.571, 18.298], [6.176, 0.498, 22.45], [2.689, 6.778, 18.592], [9.637, 6.771, 18.494], [2.669, 9.305, 18.727], [7.918, 2.863, 18.403], [9.732, 9.281, 18.796], [0.918, 5.427, 20.64], [4.418, 6.902, 22.025], [2.671, 0.024, 17.079], [9.671, 9.559, 20.918], [6.091, 5.301, 17.066], [7.916, 8.017, 18.342], [7.924, 4.12, 16.881], [9.71, 5.316, 17.036], [0.906, 9.178, 16.753], [9.668, 5.75, 22.458], [0.92, 1.644, 22.028], [6.172, 9.562, 20.922], [6.383, 1.558, 18.095], [6.17, 5.754, 22.454], [0.585, 3.81, 16.665], [0.97, 6.375, 16.756], [2.664, 1.476, 18.576], [7.923, 0.176, 20.63], [6.17, 2.94, 22.402], [9.672, 2.936, 22.41], [2.67, 9.565, 20.918], [2.668, 8.193, 22.391], [0.92, 8.153, 20.438], [7.921, 6.898, 22.027], [0.92, 0.18, 20.632], [9.67, 4.308, 20.935], [7.93, 2.899, 20.449], [6.167, 8.194, 22.397], [4.398, 9.205, 16.719], [4.422, 8.153, 20.439], [6.777, 0.435, 15.036], [2.761, 5.247, 16.924], [2.579, 3.997, 18.628], [7.936, 9.538, 16.987], [6.013, -0.029, 16.89], [4.387, 6.472, 16.751], [7.926, 8.148, 20.44], [4.42, 5.426, 20.642], [4.599, 3.962, 16.952], [4.424, 0.18, 20.634], [6.171, 4.314, 20.932], [2.673, 2.939, 22.402], [1.022, 1.259, 16.748], [9.717, 4.075, 18.803], [2.813, 4.355, 15.206], [0.919, 6.9, 22.024], [7.951, 7.836, 14.239], [4.404, 7.866, 18.295], [9.67, 0.493, 22.448], [7.976, 6.714, 16.655], [7.923, 5.426, 20.641], [2.668, 4.312, 20.931], [4.423, 2.901, 20.445], [5.686, 5.082, 13.38], [9.266, 4.172, 12.694], [1.234, 4.789, 13.148], [6.688, 9.135, 13.844], [4.306, 1.213, 16.713], [8.961, 4.418, 9.714], [9.479, 1.558, 18.21], [9.81, 7.311, 13.782], [0.77, 9.217, 11.234], [0.399, 9.754, 14.439], [2.047, 0.144, 14.618], [9.216, 5.603, 14.758], [1.46, 2.746, 14.687], [6.218, 6.789, 18.487]]}, "notes_on_the_results": {"known_limit": "Where our DFT code holds a lanthanide's 4f shell in the core, it uses pslibrary's PAW files with an added f projector. That projector was set by agreement with VASP, so a repeat in VASP isn't wholly independent. "}, "run_times": ["melt and quench of 2 cells with the learned potential PET-MAD, 64 runs (158 atoms): 2,025 to 6,160 s each on 4 vCPUs (AMD EPYC, Intel Xeon).", "r²SCAN relaxation in our DFT code, 128 runs (158 atoms): 114 to 981 s each on 16 vCPUs (AMD EPYC, Intel Xeon).", "HSE06 single point in our DFT code, 4 runs (158 atoms): 711 to 928 s each on 16 vCPUs (Intel Xeon)."]}